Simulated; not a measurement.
{"material": "BaZr₀.₅Ti₀.₅O₃/KNbO₃ on BaZr₀.₅Ti₀.₅O₃(001)", "family": "junctions of perovskite oxides", "design": {"substrate": "BaZr0.5Ti0.5O3", "face": "001", "first": "BaZr0.5Ti0.5O3", "second": "KNbO3"}, "junction": "BaZr₀.₅Ti₀.₅O₃/KNbO₃ on BaZr₀.₅Ti₀.₅O₃(001)", "structure": "perovskite", "substrate": "BaZr₀.₅Ti₀.₅O₃", "face": "(001)", "method": {"program": "dft", "version": "0.2.0 for most permittivities and relaxations of superlattices", "settings": "PAW at 520 eV. Each layer is relaxed in r²SCAN as a strained bulk crystal. Its band edges are those of a dielectric-dependent hybrid, which is PBE0 with its share of exact exchange set once to the inverse of the layer's electronic permittivity in r²SCAN. r²SCAN adds the shifts from a finer k-mesh and from spin–orbit coupling. The potentials at the atoms of an r²SCAN superlattice line up the two layers, whose middles are held while the interfaces relax, and the barriers are the mean of its two interfaces'."}, "check_against_measurements": {"summary": "The barrier for holes was compared with five measured junctions (Schafranek et al., 2011; Treske et al., 2015; Baniecki et al., 2017; Kim et al., 2019; Hoffmann et al., 2026), which are too few for a verdict. Two of the five are photoemission values that their authors think 0.3 and 0.4 eV too small, and two more junctions were left out since laboratories disagree. Its mean error was 0.58 eV in a value, more than the measured values' mean size of 0.34 eV, and 0.43 eV in a change between two junctions, which beats predicting no change (0.73 eV) only through one of the five. Two barriers calculated as 1.1 eV were measured as 0.16 and 0.30 eV, and one calculated as −0.54 eV as 0.15 eV. HSE06, which hadn't been chosen beforehand, did better on the same five, with 0.37 eV in a value and 0.16 eV in a change. The barrier for electrons did worse than predicting no change, with a mean error of 1.2 eV on six junctions, whose values were derived from valence offsets and gaps, or from tunnelling fits that their authors call underestimates (Kim et al., 2017 and 2019; Cho et al., 2021). Alloys and the gaps are unchecked.", "properties": {"barrier for holes": {"bar": "missed, with too few cases, an error in a change of 0.43 eV, against a bar of 0.35 and 0.73 for predicting no change, and an error in a value of 0.58 eV, against a bar of 0.17", "least_change_taken_as_resolved": "0.75 eV"}}, "failed": {"barrier for electrons": "an error in a change of 0.83 eV, against a bar of 0.13 and 0.27 for predicting no change"}}, "warnings": "An alloy is one small ordered cell, the interfaces are undoped, and the atoms don't vibrate. Whether a layer could be grown, or would relax its strain, separate or take another structure, is untested. Each bulk layer keeps a centre of inversion, so a ferroelectric is calculated unpolarised. The superlattice's free planes can polarise. In five junctions with a titanate, barring their moves in the plane changed the r²SCAN line-up by up to 0.05 eV. Relaxed in the DFT code's r²SCAN, eleven alloys' lattice constants lay from 0.1% below to 0.8% above the interpolated ones, so an alloy's strains can be out by that much. Two B cations in equal amounts are in rock-salt order, whose gap may be far from a random alloy's. The layers share an AO plane at one interface and a BO₂ plane at the other, and the barriers are the mean of the two. Those planes leave no charge even where the cations' valences differ, so any electron gas is left out.", "definitions": "The barrier for electrons is the second layer's conduction edge less the first's, and that for holes is the first's valence edge less the second's. Of the four methods, the last is the result, and the only one that the check against measurements speaks of. The substrate only sets the lattice in the plane. Strain is positive under tension, against a lattice that in an alloy is interpolated linearly between calculated ones.", "barriers_from_the_first_layer_into_the_second_eV": {"r²SCAN": {"electrons": -0.852, "holes": -0.163}, "HSE06": {"electrons": -1.015, "holes": -0.196}, "dielectric-dependent hybrid": {"electrons": -1.031, "holes": -0.339}, "that hybrid with spin–orbit coupling": {"electrons": -1.053, "holes": -0.334}}, "calculated_alignment": "straddling (type I)", "layers": [{"material": "BaZr₀.₅Ti₀.₅O₃", "is_an_ordered_model_of_an_alloy": true, "strains_along_the_cell_vectors_in_the_plane_percent": [0.0, 0.0], "principal_strains_in_the_plane_percent": [0.0, 0.0], "strain_along_the_growth_percent": -0.17, "mean_bonds_A": {"Zr–O": 2.109, "Ti–O": 1.989}, "mean_B_O_B_angles_degrees": {"in the plane": 179.9, "across the plane": 179.9}, "electronic_permittivity_r2scan": 5.13, "share_of_exact_exchange": 0.195, "orbitals_of_the_edges_r2scan": {"valence": {"O 2p": 1.0}, "conduction": {"O 2p": 0.012, "Zr 4d": 0.314, "Ti 3d": 0.672}}, "gap_eV": {"r²SCAN": 2.8, "HSE06": 3.858, "dielectric-dependent hybrid": 4.099, "that hybrid with spin–orbit coupling": 4.082}, "structure_before_relaxing_A": {"symbols": ["O", "O", "O", "O", "O", "O", "O", "O", "O", "O", "O", "O", "Zr", "Ti", "Ti", "Zr", "Ba", "Ba", "Ba", "Ba"], "cell": [[5.798, 0.0, 0.0], [0.0, 5.798, 0.0], [0.0, 0.0, 8.199]], "positions": [[1.30455, 1.59445, -0.20499], [4.20355, 1.30455, 0.20499], [1.59445, 4.49345, -0.20499], [4.49345, 4.20355, 0.20499], [0.289878, 0.0, 2.04975], [2.609122, 2.899, 2.04975], [1.30455, 1.59445, 4.30449], [4.20355, 1.30455, 3.89451], [1.59445, 4.49345, 4.30449], [4.49345, 4.20355, 3.89451], [-0.289878, 0.0, 6.14925], [3.188878, 2.899, 6.14925], [0.0, 0.0, 0.0], [2.899, 2.899, 0.0], [0.0, 0.0, 4.0995], [2.899, 2.899, 4.0995], [2.899, 0.0, 2.04975], [0.0, 2.899, 2.04975], [2.899, 0.0, 6.14925], [0.0, 2.899, 6.14925]]}, "structure_after_relaxing_A": {"symbols": ["O", "O", "O", "O", "O", "O", "O", "O", "O", "O", "O", "O", "Zr", "Ti", "Ti", "Zr", "Ba", "Ba", "Ba", "Ba"], "cell": [[5.798, 0.0, 0.0], [0.0, 5.798, 0.0], [-0.000158, 0.0, 8.184706]], "positions": [[1.491597, 1.491602, 8.183779], [4.306365, 1.491722, 0.000891], [1.491477, 4.306278, 8.183814], [4.306245, 4.306398, 0.000927], [0.001207, -0.000102, 2.10671], [2.897714, 2.898898, 1.985643], [1.407286, 1.407278, 4.093244], [4.390676, 1.407398, 4.091426], [1.407166, 4.390602, 4.09328], [4.390556, 4.390722, 4.091461], [5.796635, 0.000102, 6.077996], [2.900128, 2.899102, 6.199063], [-0.0, -0.0, 0.0], [2.899, 2.899, 0.0], [-7.9e-05, -0.0, 4.092353], [2.898921, 2.899, 4.092353], [2.898917, -0.0, 2.046177], [4e-06, 2.899, 2.046175], [2.898925, 0.0, 6.138528], [-0.000162, 2.899, 6.13853]]}}, {"material": "KNbO₃", "is_an_ordered_model_of_an_alloy": false, "strains_along_the_cell_vectors_in_the_plane_percent": [2.58, 2.58], "principal_strains_in_the_plane_percent": [2.58, 2.58], "strain_along_the_growth_percent": -0.91, "mean_bonds_A": {"Nb–O": 2.027}, "mean_B_O_B_angles_degrees": {"in the plane": 180.0, "across the plane": 180.0}, "electronic_permittivity_r2scan": 5.89, "share_of_exact_exchange": 0.17, "orbitals_of_the_edges_r2scan": {"valence": {"O 2p": 1.0}, "conduction": {"Nb 4d": 1.0}}, "gap_eV": {"r²SCAN": 1.785, "HSE06": 2.647, "dielectric-dependent hybrid": 2.729, "that hybrid with spin–orbit coupling": 2.696}, "structure_before_relaxing_A": {"symbols": ["O", "O", "O", "O", "O", "O", "O", "O", "O", "O", "O", "O", "Nb", "Nb", "Nb", "Nb", "K", "K", "K", "K"], "cell": [[5.798, 0.0, 0.0], [0.0, 5.798, 0.0], [0.0, 0.0, 7.870636]], "positions": [[1.30455, 1.59445, -0.196794], [4.20355, 1.30455, 0.196794], [1.59445, 4.49345, -0.196794], [4.49345, 4.20355, 0.196794], [0.289859, 0.0, 1.967659], [2.609141, 2.899, 1.967659], [1.30455, 1.59445, 4.132112], [4.20355, 1.30455, 3.738524], [1.59445, 4.49345, 4.132112], [4.49345, 4.20355, 3.738524], [-0.289859, 0.0, 5.902977], [3.188859, 2.899, 5.902977], [0.0, 0.0, 0.0], [2.899, 2.899, 0.0], [0.0, 0.0, 3.935318], [2.899, 2.899, 3.935318], [2.899, 0.0, 1.967659], [0.0, 2.899, 1.967659], [2.899, 0.0, 5.902977], [0.0, 2.899, 5.902977]]}, "structure_after_relaxing_A": {"symbols": ["O", "O", "O", "O", "O", "O", "O", "O", "O", "O", "O", "O", "Nb", "Nb", "Nb", "Nb", "K", "K", "K", "K"], "cell": [[5.798, 0.0, 0.0], [0.0, 5.798, 0.0], [0.0, 0.0, 7.918969]], "positions": [[1.449503, 1.449497, 7.918979], [4.348503, 1.449503, -9e-06], [1.449497, 4.348497, 7.918979], [4.348497, 4.348503, -9e-06], [-8e-06, -5.5e-05, 1.979742], [2.899008, 2.898945, 1.979742], [1.449503, 1.449497, 3.959476], [4.348503, 1.449503, 3.959494], [1.449497, 4.348497, 3.959476], [4.348497, 4.348503, 3.959494], [5.798008, 5.5e-05, 5.939227], [2.898992, 2.899055, 5.939227], [-0.0, 0.0, 0.0], [2.899, 2.899, 0.0], [-0.0, 0.0, 3.959485], [2.899, 2.899, 3.959485], [2.898984, -7.4e-05, 1.979742], [1.6e-05, 2.898926, 1.979742], [2.899016, 7.4e-05, 5.939227], [-1.6e-05, 2.899074, 5.939227]]}}], "superlattice": {"thicknesses_A": {"BaZr₀.₅Ti₀.₅O₃": 22.5, "KNbO₃": 25.7}, "atoms_held": [1, 3, 6, 8, 11, 14, 17, 20, 23, 26, 29, 31, 34, 36, 39, 42, 45, 48, 51, 53, 56, 59, 63, 66, 70, 73, 76, 79, 82, 85, 89, 92, 95, 98, 102, 105, 108, 111, 115, 118], "structure_before_relaxing_A": {"symbols": ["O", "O", "O", "O", "O", "O", "O", "O", "O", "O", "O", "O", "O", "O", "O", "O", "O", "O", "O", "O", "O", "O", "O", "O", "O", "O", "O", "O", "O", "O", "O", "O", "O", "Zr", "Zr", "Zr", "Ti", "Ti", "Ti", "Ti", "Ti", "Zr", "Zr", "Zr", "Ba", "Ba", "Ba", "Ba", "Ba", "Ba", "Ba", "Ba", "Ba", "Ba", "Ba", "O", "O", "O", "O", "O", "O", "O", "O", "O", "O", "O", "O", "O", "O", "O", "O", "O", "O", "O", "O", "O", "O", "O", "O", "O", "O", "O", "O", "O", "O", "O", "O", "O", "O", "O", "O", "O", "O", "O", "Nb", "Nb", "Nb", "Nb", "Nb", "Nb", "Nb", "Nb", "Nb", "Nb", "Nb", "Nb", "Nb", "K", "K", "K", "K", "K", "K", "K", "K", "K", "K", "K", "K", "K"], "cell": [[5.798, 0.0, 0.0], [0.0, 5.798, 0.0], [-0.000434, 0.0, 48.244591]], "positions": [[1.491321, 1.491602, 48.243664], [1.491597, 1.491602, 8.183779], [1.491439, 1.491602, 16.368485], [4.306207, 1.491722, 8.185597], [4.306049, 1.491722, 16.370303], [1.491201, 4.306278, 48.243699], [1.491477, 4.306278, 8.183814], [1.491319, 4.306278, 16.36852], [4.306087, 4.306398, 8.185633], [4.305929, 4.306398, 16.370339], [0.001207, 5.797898, 2.10671], [0.001049, 5.797898, 10.291416], [0.000891, 5.797898, 18.476122], [2.897714, 2.898898, 1.985643], [2.897556, 2.898898, 10.170349], [2.897398, 2.898898, 18.355055], [1.407286, 1.407278, 4.093244], [1.407128, 1.407278, 12.27795], [1.40697, 1.407278, 20.462656], [4.390676, 1.407398, 4.091426], [4.390518, 1.407398, 12.276132], [4.39036, 1.407398, 20.460838], [1.407166, 4.390602, 4.09328], [1.407008, 4.390602, 12.277986], [1.40685, 4.390602, 20.462692], [4.390556, 4.390722, 4.091461], [4.390398, 4.390722, 12.276167], [4.39024, 4.390722, 20.460873], [5.796635, 0.000102, 6.077996], [5.796477, 0.000102, 14.262702], [2.900128, 2.899102, 6.199063], [2.89997, 2.899102, 14.383769], [2.899812, 2.899102, 22.568475], [-0.0, -0.0, 0.0], [5.797842, -0.0, 8.184706], [5.797684, -0.0, 16.369412], [2.898842, 2.899, 8.184706], [2.898684, 2.899, 16.369412], [5.797921, -0.0, 4.092353], [5.797763, -0.0, 12.277059], [5.797605, -0.0, 20.461765], [2.898921, 2.899, 4.092353], [2.898763, 2.899, 12.277059], [2.898605, 2.899, 20.461765], [2.898917, -0.0, 2.046177], [2.898759, -0.0, 10.230883], [2.898601, -0.0, 18.415589], [4e-06, 2.899, 2.046175], [5.797846, 2.899, 10.230881], [5.797688, 2.899, 18.415587], [2.898925, -0.0, 6.138528], [2.898767, -0.0, 14.323234], [5.797838, 2.899, 6.13853], [5.79768, 2.899, 14.323236], [5.797522, 2.899, 22.507942], [1.449068, 1.449497, 24.487694], [1.449068, 1.449497, 32.406663], [1.449068, 1.449497, 40.325631], [4.348069, 1.449503, 24.487674], [4.348069, 1.449503, 32.406644], [4.348069, 1.449503, 40.325612], [4.348069, 1.449503, 48.244582], [1.449062, 4.348497, 24.487694], [1.449062, 4.348497, 32.406663], [1.449063, 4.348497, 40.325631], [4.348062, 4.348503, 24.487674], [4.348062, 4.348503, 32.406644], [4.348062, 4.348503, 40.325612], [4.348063, 4.348503, 48.244582], [5.797558, 5.797945, 26.467425], [5.797558, 5.797945, 34.386394], [5.797558, 5.797945, 42.305363], [2.898574, 2.898945, 26.467425], [2.898574, 2.898945, 34.386394], [2.898574, 2.898945, 42.305363], [1.449068, 1.449497, 28.447159], [1.449068, 1.449497, 36.366128], [1.449068, 1.449497, 44.285097], [4.348069, 1.449503, 28.447178], [4.348069, 1.449503, 36.366146], [4.348069, 1.449503, 44.285116], [1.449062, 4.348497, 28.447159], [1.449062, 4.348497, 36.366128], [1.449063, 4.348497, 44.285097], [4.348062, 4.348503, 28.447178], [4.348062, 4.348503, 36.366146], [4.348062, 4.348503, 44.285116], [5.797574, 5.5e-05, 22.507942], [5.797574, 5.5e-05, 30.42691], [5.797574, 5.5e-05, 38.34588], [5.797574, 5.5e-05, 46.264848], [2.898558, 2.899055, 30.42691], [2.898558, 2.899055, 38.34588], [2.898558, 2.899055, 46.264848], [5.797566, -0.0, 24.487684], [5.797566, -0.0, 32.406652], [5.797565, -0.0, 40.325622], [2.898566, 2.899, 24.487684], [2.898565, 2.899, 32.406652], [2.898565, 2.899, 40.325622], [2.899, 2.899, -0.0], [5.797566, -0.0, 28.447168], [5.797566, -0.0, 36.366137], [5.797566, -0.0, 44.285106], [2.898565, 2.899, 28.447168], [2.898565, 2.899, 36.366137], [2.898565, 2.899, 44.285106], [2.89855, 5.797926, 26.467425], [2.89855, 5.797926, 34.386394], [2.89855, 5.797926, 42.305363], [5.797582, 2.898926, 26.467425], [5.797582, 2.898926, 34.386394], [5.797582, 2.898926, 42.305363], [2.898582, 7.4e-05, 22.507942], [2.898582, 7.4e-05, 30.42691], [2.898582, 7.4e-05, 38.34588], [2.898582, 7.4e-05, 46.264848], [5.79755, 2.899074, 30.42691], [5.79755, 2.899074, 38.34588], [5.79755, 2.899074, 46.264848]]}, "structure_after_relaxing_A": {"symbols": ["O", "O", "O", "O", "O", "O", "O", "O", "O", "O", "O", "O", "O", "O", "O", "O", "O", "O", "O", "O", "O", "O", "O", "O", "O", "O", "O", "O", "O", "O", "O", "O", "O", "Zr", "Zr", "Zr", "Ti", "Ti", "Ti", "Ti", "Ti", "Zr", "Zr", "Zr", "Ba", "Ba", "Ba", "Ba", "Ba", "Ba", "Ba", "Ba", "Ba", "Ba", "Ba", "O", "O", "O", "O", "O", "O", "O", "O", "O", "O", "O", "O", "O", "O", "O", "O", "O", "O", "O", "O", "O", "O", "O", "O", "O", "O", "O", "O", "O", "O", "O", "O", "O", "O", "O", "O", "O", "O", "O", "Nb", "Nb", "Nb", "Nb", "Nb", "Nb", "Nb", "Nb", "Nb", "Nb", "Nb", "Nb", "Nb", "K", "K", "K", "K", "K", "K", "K", "K", "K", "K", "K", "K", "K"], "cell": [[5.798, 0.0, 0.0], [0.0, 5.798, 0.0], [-0.000434, 0.0, 48.244591]], "positions": [[1.486103, 1.49326, 48.334775], [1.491597, 1.491602, 8.183779], [1.487521, 1.490011, 16.364805], [4.306207, 1.491722, 8.185597], [4.303884, 1.490091, 16.366733], [1.485983, 4.30462, 48.33481], [1.491477, 4.306278, 8.183814], [1.487401, 4.307869, 16.36484], [4.306087, 4.306398, 8.185633], [4.303764, 4.308029, 16.366769], [-0.000219, 5.797898, 2.13272], [0.001049, 5.797898, 10.291416], [-0.00453, 5.797898, 18.477294], [2.896825, 2.898898, 2.03122], [2.897556, 2.898898, 10.170349], [2.893007, 2.898898, 18.348886], [1.405071, 1.408065, 4.118069], [1.407128, 1.407278, 12.27795], [1.376626, 1.422928, 20.438766], [4.387265, 1.407698, 4.116866], [4.390518, 1.407398, 12.276132], [4.399211, 1.412956, 20.435474], [1.404951, 4.389815, 4.118105], [1.407008, 4.390602, 12.277986], [1.376506, 4.374952, 20.438802], [4.387145, 4.390422, 4.116901], [4.390398, 4.390722, 12.276167], [4.399091, 4.385164, 20.435509], [5.795794, 0.000102, 6.090813], [5.796477, 0.000102, 14.262702], [2.898832, 2.899102, 6.216243], [2.89997, 2.899102, 14.383769], [2.935855, 2.899102, 22.560271], [-0.019829, -0.0, 0.004315], [5.797842, 0.0, 8.184706], [5.797339, -0.0, 16.355584], [2.898842, 2.899, 8.184706], [2.897915, 2.899, 16.3685], [5.795965, 0.0, 4.104206], [5.797763, 0.0, 12.277059], [5.780459, -0.0, 20.409543], [2.89655, 2.899, 4.124664], [2.898763, 2.899, 12.277059], [2.878462, 2.899, 20.448381], [2.892605, 0.0, 2.090284], [2.898759, 0.0, 10.230883], [2.895918, -0.0, 18.439411], [-0.006855, 2.899, 2.090056], [5.797846, 2.899, 10.230881], [5.791064, 2.899, 18.40826], [2.898108, 0.0, 6.153591], [2.898767, 0.0, 14.323234], [5.796613, 2.899, 6.153534], [5.79768, 2.899, 14.323236], [5.744791, 2.899, 22.415791], [1.468664, 1.488598, 24.484837], [1.449068, 1.449497, 32.406663], [1.414052, 1.421955, 40.319053], [4.392996, 1.440373, 24.487594], [4.348069, 1.449503, 32.406644], [4.309096, 1.480435, 40.320904], [4.302308, 1.488667, 48.333198], [1.468658, 4.309396, 24.484837], [1.449062, 4.348497, 32.406663], [1.414047, 4.376039, 40.319053], [4.392989, 4.357633, 24.487594], [4.348062, 4.348503, 32.406644], [4.309089, 4.317571, 40.320904], [4.302302, 4.309339, 48.333198], [5.795156, 5.797945, 26.479919], [5.797558, 5.797945, 34.386394], [5.796368, 5.797945, 42.286331], [2.901479, 2.898945, 26.479134], [2.898574, 2.898945, 34.386394], [2.890406, 2.898945, 42.29427], [1.42377, 1.418813, 28.45539], [1.449068, 1.449497, 36.366128], [1.472963, 1.487164, 44.262943], [4.318099, 1.483207, 28.459212], [4.348069, 1.449503, 36.366146], [4.359423, 1.422954, 44.265503], [1.423764, 4.379181, 28.45539], [1.449062, 4.348497, 36.366128], [1.472958, 4.31083, 44.262943], [4.318092, 4.314799, 28.459212], [4.348062, 4.348503, 36.366146], [4.359416, 4.375052, 44.265503], [5.813216, 5.5e-05, 22.538493], [5.772987, 5.5e-05, 30.434324], [5.797574, 5.5e-05, 38.34588], [5.842615, 5.5e-05, 46.193031], [2.871206, 2.899055, 30.433512], [2.898558, 2.899055, 38.34588], [2.915211, 2.899055, 46.261748], [5.618048, 0.0, 24.456409], [5.797566, 0.0, 32.406652], [5.994502, -0.0, 40.325852], [2.722655, 2.899, 24.514839], [2.898565, 2.899, 32.406652], [3.091415, 2.899, 40.312084], [2.880949, 2.899, -0.03731], [6.005001, 0.0, 28.439444], [5.797566, 0.0, 36.366137], [5.578192, 0.0, 44.274122], [3.103242, 2.899, 28.465926], [2.898565, 2.899, 36.366137], [2.690667, 2.899, 44.244546], [2.915607, 5.797926, 26.478965], [2.89855, 5.797926, 34.386394], [2.890998, 5.797926, 42.288471], [5.809474, 2.898926, 26.500528], [5.797582, 2.898926, 34.386394], [5.787759, 2.898926, 42.288294], [2.835339, 7.4e-05, 22.428467], [2.952606, 7.4e-05, 30.457181], [2.898582, 7.4e-05, 38.34588], [2.822308, 7.4e-05, 46.242969], [5.85378, 2.899074, 30.457962], [5.79755, 2.899074, 38.34588], [5.729162, 2.899074, 46.240688]]}}, "run_times": ["r²SCAN relaxation of a strained layer in the DFT code, 4 runs (20 atoms): 38 to 54 s each on 16 vCPUs (AMD EPYC, Intel Xeon).", "r²SCAN bands and permittivity of a strained layer in the DFT code (20 atoms): 79 s on 16 vCPUs (AMD EPYC).", "r²SCAN, HSE06, dielectric-dependent hybrid and spin–orbit levels of a strained layer in the DFT code, 2 runs (20 atoms): 134 to 220 s each on 16 vCPUs (AMD EPYC, Intel Xeon).", "r²SCAN bands and permittivity of a strained layer in the DFT code (20 atoms): 222 s on 16 vCPUs (AMD EPYC).", "r²SCAN relaxation of the superlattice (120 atoms): 281 s on 16 vCPUs (Intel Xeon)."]}